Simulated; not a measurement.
{"formula": "Sr2Cu3AgSb4", "space_group": "P-4m2", "property": "Mössbauer parameters", "of": {"nucleus": "121Sb"}, "method": {"name": "r²SCAN", "program": "dft", "known_error": "In our tests its isomer shifts missed 16 measured ones by 0.5 mm/s on average, and its quadrupole couplings missed 83 measured ones of various elements, three of them Sb's, by 10% in the median."}, "notes": ["The parameters are for atoms at rest. Velocities are for the γ ray of 37.13 keV. The coupling is eQVzz, for the ground level's tabulated quadrupole moment Q of −543 mb (Stone, IAEA, INDC(NDS)-0833, 2021). A site's number counts its element's sites in the structure's order.", "The isomer shift is against InSb, from the density at the nucleus by a straight line that is fitted to the measured shifts of 16 sites. In our tests that line put InSb itself at +0.47 mm/s, and not at zero. How well it ranks similar crystals hasn't been tested.", "Spin–orbit coupling is left out, which can move the gradients at and beside Sb. In our tests it moved some heavy elements' by next to nothing, and Bi's in Bi₂Se₃ by over half."], "caution": "Some of these results are doubtful; see the notes after them.", "structure": {"cell": {"a": 4.599, "c": 11.02}, "sites": [["Sr", "2g", 0, 0.5, 0.2432], ["Cu", "1a", 0, 0, 0], ["Cu", "2g", 0, 0.5, 0.6281], ["Ag", "1b", 0.5, 0.5, 0], ["Sb", "1c", 0.5, 0.5, 0.5], ["Sb", "1d", 0, 0, 0.5], ["Sb", "2g", 0, 0.5, 0.8605]], "relaxed_in": "r²SCAN", "starting_structure": "a calculated one from the Alexandria database"}, "values": {"sites": {"Sb1": {"isomer_shift_mm_per_s": -1.29, "quadrupole_coupling_mm_per_s": 12.46, "Vzz_1e21_V_per_m2": -28.4, "asymmetry": 0, "Vzz_axis": "along c"}, "Sb2": {"isomer_shift_mm_per_s": -1.28, "quadrupole_coupling_mm_per_s": 12.31, "Vzz_1e21_V_per_m2": -28.1, "asymmetry": 0, "Vzz_axis": "along c"}, "Sb3": {"isomer_shift_mm_per_s": 1.63, "quadrupole_coupling_mm_per_s": -0.33, "Vzz_1e21_V_per_m2": 0.75, "asymmetry": 0.79, "Vzz_axis": "at right angles to c"}}, "mean_isomer_shift_mm_per_s": 0.17}, "ground_state": {"method": "r²SCAN", "program": "dft", "energy_above_hull_meV_per_atom": 16, "magnetic_order": "none"}, "notes_on_the_results": {"notes": ["At Sb3, a coarser mesh of k-points changes the quadrupole coupling by 0.06 mm/s.", "By Löwdin's projections, Sb1's valence shell holds 1.70 s and 3.61 p electrons, of which the p orbital along the axis of Vzz holds 1.42 electrons, and the two across it 1.09 each on average; Sb2's valence shell holds 1.70 s and 3.61 p electrons, of which the p orbital along the axis of Vzz holds 1.42 electrons, and the two across it 1.10 each on average; Sb3's valence shell holds 1.56 s and 4.07 p electrons, of which the p orbital along the axis of Vzz holds 1.36 electrons, and the two across it 1.36 each on average. These counts move charge from anions to cations, so they compare only between sites with like neighbours, and to about 0.03 electron. In our tests such counts followed large changes of a gradient, but not always those of about 10%. In a few test crystals an s electron was worth about −19 mm/s of shift, and a p electron +1."]}, "run_times": {"this_property": ["r²SCAN single point with electric field gradients (10 atoms, 1,620 k-points): 48 s on 16 vCPUs (Intel Xeon).", "r²SCAN single point with electric field gradients (10 atoms, 784 k-points): 80 s on 4 vCPUs (AMD EPYC).", "r²SCAN single point (10 atoms, 384 k-points): 97 s on 4 vCPUs (AMD EPYC).", "Together these used 25 vCPU-minutes."]}}